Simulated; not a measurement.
{"formula": "AsCl11", "space_group": "P-1", "property": "refractive index and optical absorption", "method": {"name": "r²SCAN+rVV10 by independent particles, moved to HSE06's gap, without excitons, local fields, phonons or spin–orbit coupling", "program": "dft", "known_error": "In our tests on 54 crystals with direct gaps over 1.2 eV, it missed the refractive index measured below the gap by 3% on average, while Abbe numbers were about a quarter too high, and absorption near the edge was often only half the measured."}, "notes": ["Local fields would lower the index and the absorption most for light polarised perpendicular to its chains.", "The onsets share the error of HSE06's gap. In our tests on 150 semiconductors to which it gave 1 to 4 eV, HSE06 missed the measured gap by 0.3 eV on average, and was up to about 1 eV too narrow in ionic ones.", "Coordinates of k are in the reciprocal axes of the conventional cell.", "The remaining notes are on the crystal's structure and ground state.", "DFT overbinds the Cl₃⁻ ion. In our test of the free ion, Cl⁻ and Cl₂ bind by 1.07 eV in CCSD(T), but by 1.50 in r²SCAN and 1.29 in HSE06. So a crystal that holds it can seem more stable than it is, by about that difference for each ion. In our tests on three salts of Br₃⁻ and I₃⁻, which are measured from the solid halogens, r²SCAN and HSE06 differed by under 0.1 eV, against 0.6 to 0.7 for those of F₃⁻.", "The gap of a halide in r²SCAN+rVV10 is typically 25 to 35% too narrow, by our tests."], "caution": "The crystal's structure or ground state is in some doubt; see the notes after the results.", "structure": {"cell": {"a": 6.567, "b": 7.347, "c": 6.837, "alpha": 88.83, "beta": 69.03, "gamma": 87.51}, "sites": [["As", "1a", 0, 0, 0], ["Cl", "1g", 0, 0.5, 0.5], ["Cl", "2i", 0.1072, 0.7065, 0.9563], ["Cl", "2i", 0.2117, 0.0375, 0.1885], ["Cl", "2i", 0.2847, 0.0665, 0.6892], ["Cl", "2i", 0.3419, 0.4271, 0.2683], ["Cl", "2i", 0.4815, 0.3406, 0.7189]], "relaxed_in": "r²SCAN+rVV10", "starting_structure": "a calculated one from the Open Quantum Materials Database"}, "values": {"refractive_index_at_long_wavelengths": 2.18, "electronic_permittivity": 4.75, "refractive_index_at_589_nm": 2.36, "refractive_index_at_589_nm_by_polarisation": {"at 27° from c": 1.83, "at 53° from b": 2.29, "at 44° from a": 2.84}, "birefringence_at_long_wavelengths": 0.786, "birefringence_at_589_nm": 1.004, "abbe_number": null, "onset_of_direct_absorption_at_1_per_μm_eV": 2.62, "onset_above_band_gap_eV": 0.15, "onset_of_direct_absorption_at_10_per_μm_eV": 3.2, "direct_absorption_at_589_nm_per_μm": 0, "efficiency_of_an_ideal_solar_cell_0.5_μm_thick_by_direct_absorption_percent": 9.7}, "ground_state": {"method": "r²SCAN+rVV10", "program": "dft", "energy_above_hull_meV_per_atom": 71, "magnetic_order": "none"}, "notes_on_the_results": {"notes": ["Every transition is moved up by 0.96 eV, which makes the least direct gap 2.54 eV, as in HSE06. The band gap in HSE06 is 2.46 eV, and without phonons nothing is absorbed between the two.", "The transition across r²SCAN+rVV10's least direct gap, at a point near k = (0.19, 0.14, 0.08), is weak: its Kane energy 2|p|²/m is 0.03 eV, as a mean over polarisations. The first transition at that point whose mean Kane energy is 1 eV or more lies 1.38 eV higher.", "Some polarisation reaches 1 per μm at 2.57 eV, and at 2.88 eV all of them do, a spread of 0.31 eV. The first polarisation lies at 29° from b and the last at 22° from c, 81° apart.", "Up to 10 eV, the mean ε₂, smoothed by 0.1 eV, has peaks of 9.7 at 4.1 eV, 2.0 at 6.4 eV, 3.8 at 7.4 eV and 3.8 at 9.0 eV.", "The mean index rises by 0.2212 from 656 to 486 nm, for an Abbe number of 6.1, which doesn't count, since the crystal absorbs at or near those wavelengths.", "Sunlight (AM1.5G) offers 6.7 mA/cm² above the band gap of 2.46 eV, of which a film 500 nm thick on a mirror, with no reflection at its front, absorbs 4.9 by direct transitions. With only the radiative loss of a perfect absorber with that gap, a film's efficiency would be 9.7%.", "The remaining notes are on the crystal's structure and ground state.", "The crystal's relaxation moved far from the starting structure."]}, "run_times": {"this_property": ["HSE06 single point with band energies (12 atoms, 36 k-points, bands at 10 k-points): 34 s on 16 vCPUs (Intel Xeon).", "r²SCAN+rVV10 single point with independent-particle optics (12 atoms, 60 k-points, 102 bands, k·p interpolation between the k-points): 11 s on 16 vCPUs (AMD EPYC).", "r²SCAN+rVV10 single point with independent-particle optics (12 atoms, 60 k-points, 1 k-point for the optics, 22 empty bands): 15 s on 16 vCPUs (Intel Xeon).", "Together these used 16 vCPU-minutes."]}}